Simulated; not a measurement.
{"formula": "RbTbTe2", "space_group": "R-3m", "property": "Bader charges", "method": {"name": "r²SCAN+rVV10, with Bader's analysis of the density", "program": "our DFT code", "known_error": "In our tests on ten compounds of lanthanides with 4f in the core, our DFT code's charge on the lanthanide was 0.03 to 0.08 e higher than VASP's, and no other element's differed by more."}, "notes": ["A Bader charge is not an oxidation state: in a salt it's usually smaller, and in an alloy it also counts how the atoms share the space.", "Our own script averages the atoms' charges, and gives any maximum of the density on a bond between two like atoms of a non-metal or metalloid to those atoms.", "The values leave out spin–orbit coupling.", "The remaining notes are on the crystal's structure and ground state.", "Tb is calculated as trivalent, with its 4f electrons held in the core, so their moment and levels are left out. Its PAW file is pslibrary's, regenerated with an added f projector that was set by agreement with VASP.", "The gap in r²SCAN+rVV10 is typically 20 to 30% too narrow, by our tests.", "With spin–orbit coupling a gap in r²SCAN+rVV10 is usually too narrow, so it needn't be nearer the real one than the gap without.", "The ground state's values with spin–orbit coupling are our DFT code's without it, plus the changes that VASP finds in r²SCAN, since our DFT code can't add it with our PAW files that hold 4f electrons in the core."], "caution": "The crystal's structure or ground state is in some doubt; see the notes after the results.", "values": {"mean_charges_e": {"Rb": 0.78, "Tb": 1.8, "Te": -1.29}, "mean_basin_volumes_Å3": {"Rb": 29.6, "Tb": 18.5, "Te": 49.7}}, "structure": {"cell": {"a": 4.493, "c": 25.31}, "sites": [["Rb", "3a", 0, 0, 0], ["Tb", "3b", 0, 0, 0.5], ["Te", "6c", 0, 0, 0.2342]], "relaxed_in": "r²SCAN+rVV10", "starting_structure": "a calculated one, made by putting other elements into a structure from the Materials Project or the Crystallography Open Database and relaxing it with the learned potential PET-OMat"}, "ground_state": {"method": "r²SCAN+rVV10", "program": "our DFT code", "energy_above_hull_meV_per_atom": 0, "magnetic_order_without_4f_moments": "none"}, "notes_on_the_results": {"notes": ["The remaining notes are on the crystal's structure and ground state.", "The ground state's band edges weren't searched for again with spin–orbit coupling, so its gap with that may be too wide."]}, "run_times": {"this_property": ["Our DFT code, r²SCAN+rVV10 single point with Bader charges (4 atoms, 338 k-points): 10 s on 4 vCPUs (Intel Xeon)."]}}